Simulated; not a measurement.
{"formula": "CaPbMgCl6", "space_group": "P-31c", "property": "orbital make-up of the electronic states", "method": {"name": "r²SCAN+rVV10, with Löwdin's projections of the states", "program": "our DFT code", "known_error": "In our tests on 61 crystals, our DFT code and VASP agreed within 0.05 eV on a centre and 1 point on a share nine times in ten, but another choice of orbitals often changes a share by 10 to 60% of itself, and typically moves a centre by 0.1 eV, or by 0.3 for an early metal's d and 0.7 for a metal's p."}, "notes": ["Our DFT code projects the states on free atoms' orbitals, made orthogonal by Löwdin's method, and our own script averages over energy, so counts and shares are approximate.", "A shell's centre is the mean energy of the middle 80% of its filled states, over all its element's atoms, and its marks are the means around their 10% and 90% points. Its count includes its share of the bonds, so a formally empty shell has one too.", "Energies are from the valence-band top, and states are counted down to −17 eV. A shell may have gaps between its marks, so its centre is a mean and needn't be a level. Weight in a distant band can pull a mark far out, and the centre too.", "The shares of the highest filled and the lowest empty state are means over any states that are degenerate with them. Those within 0.3 eV can differ, since a flatter band nearby can outweigh that state.", "The rest of the states lies in shells that aren't named, such as most elements' outer s, or in no orbital, as between the atoms. Most metals' empty p shells aren't projected on, so their neighbours' counts and shares take in part of that weight.", "The empty d shell of Ca is projected on for the shares, and not for the counts.", "The d shell of Ca is wide enough to take in part of the neighbours' states, so its weight in the filled states can be too high.", "These states are calculated without spin–orbit coupling, which would split Pb 6p.", "The remaining notes are on the crystal's structure and ground state.", "Without spin–orbit coupling, the gap in r²SCAN+rVV10 of a halide of Tl or Pb is typically about 10% too narrow.", "With spin–orbit coupling a gap in r²SCAN+rVV10 is usually too narrow, so it needn't be nearer the real one than the gap without."], "values": {"filled_shells": {"Pb 6s": {"electrons_per_atom": 2.0, "centre_eV": -5.81, "lower_mark_eV": -7.4, "upper_mark_eV": -0.4}, "Pb 6p": {"electrons_per_atom": 1.2, "centre_eV": null, "lower_mark_eV": null, "upper_mark_eV": -1.8}, "Cl 3p": {"electrons_per_atom": 5.7, "centre_eV": -1.77, "lower_mark_eV": -3.1, "upper_mark_eV": -0.7}}, "shares_within_0.3_eV_of_the_valence_band_top_percent": {"Cl 3p": 78, "Pb 6s": 19, "Ca 3d": 1, "the rest": 2}, "shares_within_0.3_eV_of_the_conduction_band_bottom_percent": {"Pb 6p": 69, "Cl 3p": 9, "Ca 3d": 5, "the rest": 17}, "shares_of_the_highest_filled_state_percent": {"Cl 3p": 80, "Pb 6s": 19, "the rest": 1}, "shares_of_the_lowest_empty_state_percent": {"Pb 6p": 66, "Cl 3p": 10, "Ca 3d": 1, "the rest": 22}}, "structure": {"cell": {"a": 6.75, "c": 12.163}, "sites": [["Ca", "2c", "1/3", "2/3", 0.25], ["Pb", "2b", 0, 0, 0], ["Mg", "2d", "2/3", "1/3", 0.25], ["Cl", "12i", 0.0237, 0.3693, 0.6313]], "relaxed_in": "r²SCAN+rVV10", "starting_structure": "a calculated one from the Alexandria database"}, "ground_state": {"method": "r²SCAN+rVV10", "program": "our DFT code", "energy_above_hull_meV_per_atom": 34, "magnetic_order": "none"}, "notes_on_the_results": {"notes": ["Part of Pb 6p lies far down, among the s bands, which pull its lower mark down to −14.0 eV, and can pull its centre too, which comes out at −4.54 eV, so neither is given as a value."]}, "run_times": {"this_property": ["Our DFT code, r²SCAN+rVV10 single point with density of states, 2 runs (18 atoms, 75 k-points, 500-point k-mesh for the density of states): 25 to 47 s each on 16 vCPUs (Intel Xeon).", "Of these, the runs added for the analysis of the shells (methods run: r²SCAN+rVV10) used 6.7 vCPU-minutes.", "Of these, the runs added for the analysis of the band edges (methods run: r²SCAN+rVV10) used 13 vCPU-minutes.", "A calculation may also rest on runs that weren't added for it."]}}